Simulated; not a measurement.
{"formula": "C10H12AgN7O3", "space_group": "P-1", "property": "spin–orbit splittings at the band edges", "method": {"name": "r²SCAN with spin–orbit coupling", "program": "dft", "known_error": "In our tests on 11 semiconductors with no atom heavier than tellurium, r²SCAN's split-off energies were typically 5% under the measured ones (in Carrier and Wei, arXiv:cond-mat/0403409), while its gaps are usually too narrow, and its spin splittings have had only one test against measurement (Sakano et al., arXiv:1205.3005)."}, "notes": ["The bands, and so the gap, were made self-consistent with spin–orbit coupling, with no atom moved.", "The crystal has an inversion, which with time reversal keeps every level twofold, so no band's spins are split.", "Coordinates of k are in the reciprocal axes of the conventional cell.", "The remaining notes are on the crystal's structure and ground state.", "r²SCAN+rVV10 puts Cu's and Ag's filled d levels too high, so such a compound's gap is typically 0.6 to 1.1 eV too narrow, and can close."], "values": {"r²SCAN_gap_without_the_coupling_eV": 2.6, "r²SCAN_gap_with_the_coupling_eV": 2.58, "valence_top_at": "zone-boundary point k = (0, 0.5, 0)", "conduction_bottom_at": "near k = (0.54, 0.54, 0.25)", "valence_spin_splitting_meV": 0, "valence_spin_splitting_coefficient_α_eV_Å": 0, "conduction_spin_splitting_meV": 0, "conduction_spin_splitting_coefficient_α_eV_Å": 0}, "structure": {"cell": {"a": 8.719, "b": 9.079, "c": 9.661, "alpha": 69.99, "beta": 84.59, "gamma": 61.75}, "sites": [["Ag", "2i", 0.1706, 0.2229, 0.0902], ["C", "2i", 0.0785, 0.2442, 0.5354], ["C", "2i", 0.0752, 0.7683, 0.4383], ["C", "2i", 0.0794, 0.8012, 0.6612], ["C", "2i", 0.1508, 0.2248, 0.4051], ["C", "2i", 0.3224, 0.3524, 0.8053], ["C", "2i", 0.3416, 0.7853, 0.7485], ["C", "2i", 0.3774, 0.0657, 0.8499], ["C", "2i", 0.4204, 0.7677, 0.8905], ["C", "2i", 0.434, 0.3418, 0.6932], ["C", "2i", 0.4774, 0.8216, 0.3277], ["O", "2i", 0.0962, 0.7849, 0.0773], ["O", "2i", 0.1353, 0.5399, 0.0538], ["O", "2i", 0.2684, 0.5293, 0.2391], ["N", "2i", 0.0742, 0.2017, 0.3063], ["N", "2i", 0.1548, 0.7901, 0.5347], ["N", "2i", 0.1675, 0.6168, 0.1254], ["N", "2i", 0.1632, 0.8143, 0.7623], ["N", "2i", 0.2947, 0.2158, 0.8857], ["N", "2i", 0.3426, 0.9312, 0.9238], ["N", "2i", 0.4951, 0.0412, 0.7482], ["H", "2i", 0.1368, 0.7598, 0.3363], ["H", "2i", 0.1395, 0.2663, 0.6132], ["H", "2i", 0.1101, 0.8186, 0.8603], ["H", "2i", 0.2725, 0.2285, 0.376], ["H", "2i", 0.255, 0.4703, 0.8368], ["H", "2i", 0.2414, 0.955, 0.9887], ["H", "2i", 0.3466, 0.8947, 0.6576], ["H", "2i", 0.379, 0.8435, 0.4073], ["H", "2i", 0.4075, 0.6668, 0.9851], ["H", "2i", 0.4223, 0.6638, 0.7228], ["H", "2i", 0.4558, 0.4529, 0.6294], ["H", "2i", 0.4403, 0.2762, 0.1202]], "relaxed_in": "r²SCAN+rVV10", "starting_structure": "a measured one from the Crystallography Open Database"}, "ground_state": {"method": "r²SCAN+rVV10", "program": "dft", "energy_above_hull_meV_per_atom": 317, "magnetic_order": "none"}, "notes_on_the_results": {"notes": ["Without the coupling, neither edge is a threefold level that lies clear of the other bands, so no split-off energy is given.", "The remaining notes are on the crystal's structure and ground state.", "Its volume ends 6% smaller than in the measured structure from which it began. The calculation leaves out thermal and zero-point expansion."]}, "run_times": {"this_property": ["r²SCAN single point, 2 runs (66 atoms): 14 s (18 k-points) and 32 s (64 k-points) on 16 vCPUs (Intel Xeon).", "r²SCAN single point with band energies, 3 runs (66 atoms, 18 k-points): from 18 s (bands at 15 k-points) to 64 s (bands at 96 k-points) on 16 vCPUs (Intel Xeon), summing to 1.8 min.", "r²SCAN+SOC single point with band energies (66 atoms, 18 k-points, with a search for the band edges over many further k-points): 90 s on 16 vCPUs (Intel Xeon).", "Together these used 64 vCPU-minutes."]}}